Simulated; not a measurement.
{"material": "amorphous Ta₃₆Ti₂₈Si₂₃Nb₁₃ oxide", "family": "optical oxide films and glasses", "design": {"base": "Ta", "second": "Ti", "second_percent": 28, "third": "Nb", "third_percent": 13, "fourth": "Si", "fourth_percent": 23}, "nominal_atomic_percent": {"Nb": 4.01, "O": 69.18, "Si": 7.09, "Ta": 11.09, "Ti": 8.63}, "method": "The learned potential PET-MAD-S 1.6 cooled 6 melts of about 100 atoms (starting temperature 3700 to 4400 K) at 81 to 98 K/ps, with its pressure corrected to DFT's, to 45% of their starting temperature, and then to 300 K in a few ps. r²SCAN+rVV10 then relaxed each glass's atoms and volume at 0 K. Springs kept the hot anions from pairing. So fast a quench leaves more disorder than a real glass has, and the composition may really crystallise or unmix. VASP then calculated the cells in r²SCAN+rVV10 at one k-point, without spin. A cell counts as relaxed if no force is over 0.15 eV/Å. A learned potential proposes how the ions follow a strain or a field, and directions in which it slides are pinned. That can leave one cell's modulus a fifth too high. The moduli are Voigt's averages, an upper bound. Neighbours are counted within 1.32 times the cation's usual distance to its three nearest anions, and their means are over the cations. The mean bond length averages each kind of bond's median. The formation energy is from the elements' crystals and molecules, whose runs had their own cutoff and k-meshes, with no correction. The electrons' responses are plain r²SCAN's. The spectrum is of independent electrons on a finer mesh, with the empty bands raised by HSE06's shift. Tauc's line is fitted where α is 30,000 to 200,000 per cm, and no gap is given where it ends well below the cells' lowest transitions. The index is at 633 nm, from ε∞ in a finite field, with that spectrum's dispersion.", "check_against_measurements": {"summary": "Against measurements on dense films and bulk glasses of oxides and oxynitrides, this method's mean error, and its root-mean-square error in a change, were: density 1% low and 5% (45 cases); Young's modulus 18% low and 21% (29 cases); index 1% high and 3% (34 cases); dielectric constant κ 3% low and 37% (76 cases); Tauc gap 13% low and 23% (31 cases, and 1 with no value). Over amorphous materials of all sorts, they were 1% high and 2% for 50 bond lengths, and 1% high and 13% for 53 coordination numbers. No formation energy or thermal conductivity was compared.", "properties": {"density": {"bar": "met", "least_change_taken_as_resolved": "12%"}, "Young's modulus": {"bar": "missed, with an error in a change of 21% (23% among films), against a bar of 11% and 64% for predicting no change", "least_change_taken_as_resolved": "26%"}, "refractive index": {"bar": "missed, with an error in a change of 4.1% among films, against a bar of 3.5% and 19% for predicting no change", "least_change_taken_as_resolved": "7%"}, "dielectric constant κ": {"bar": "missed, with an error in a change of 37% (45% among films), against a bar of 15% and 90% for predicting no change", "least_change_taken_as_resolved": "57%"}, "Tauc gap": {"bar": "missed, with an error in a change of 23%, against a bar of 9% and 39% for predicting no change", "least_change_taken_as_resolved": "26%"}, "mean bond length": {"bar": "missed, with an error in a change of 2.7% among films, against a bar of 2% and 22% for predicting no change", "least_change_taken_as_resolved": "4%"}, "mean coordination number": {"bar": "missed, with an error in a change of 13% (15% among films), against a bar of 10% and 69% for predicting no change", "least_change_taken_as_resolved": "17%"}}}, "density_g_per_cm3": {"mean": 4.864, "standard_error": 0.063, "cells": 6}, "youngs_modulus_gpa": {"mean": 85.604, "standard_error": 5.641, "cells": 5}, "refractive_index": {"mean": 2.015, "standard_error": 0.013, "cells": 4}, "static_dielectric_constant": {"mean": 14.954, "standard_error": 0.709, "cells": 4}, "tauc_gap_ev": {"mean": 4.511, "standard_error": 0.062, "cells": 4}, "mean_coordination": {"mean": 5.071, "standard_error": 0.061, "cells": 6}, "mean_bond_length_angstrom": {"mean": 1.869, "standard_error": 0.007, "cells": 6}, "formation_energy_ev_per_atom": {"mean": -3.039, "standard_error": 0.006, "cells": 6}, "reuss_lower_bound_on_youngs_modulus_gpa": 77.657, "neighbours": {"Nb": {"O": {"number": 5.542, "median_distance_angstrom": 1.946}}, "O": {"Nb": {"number": 0.322, "median_distance_angstrom": 1.946}, "Si": {"number": 0.407, "median_distance_angstrom": 1.623}, "Ta": {"number": 0.893, "median_distance_angstrom": 1.941}, "Ti": {"number": 0.637, "median_distance_angstrom": 1.886}}, "Si": {"O": {"number": 4.0, "median_distance_angstrom": 1.623}}, "Ta": {"O": {"number": 5.591, "median_distance_angstrom": 1.941}}, "Ti": {"O": {"number": 5.058, "median_distance_angstrom": 1.886}}}, "spectrum": {"note": "Near and below the gap it includes the defect states that so fast a quench leaves.", "photon_energy_ev": [3.5, 4.0, 4.5, 5.0, 5.5, 6.0, 6.5, 7.0, 7.5], "epsilon_2": [0.0, 0.0, 0.022, 1.017, 3.064, 4.039, 4.307, 4.325, 4.23]}, "notes_on_the_results": {"remarks": ["Cell 1 gave no elastic constants. They came out unstable, which this method's noise can cause.", "HSE06's highest filled and lowest empty levels at Γ, which may be a defect's, lie 4.51, 4.39, 4.54, 4.66 eV apart in the cells. It puts the six levels on each side of the gap 1.16 eV further apart, on average, than r²SCAN does.", "Tauc's line is fitted to the cells' mean r²SCAN spectrum of independent electrons, raised by that much, where α is 30,000 to 200,000 cm⁻¹. α first reaches 10,000 cm⁻¹ at 4.65 eV and 100,000 cm⁻¹ at 5.05 eV.", "The cells' own indices are 2.036, 2.038, 1.995, 1.990, and those cells' mean density is 4.893 g/cm³."]}, "run_times": ["melt and quench on the learned potential PET-MAD-S 1.6 (with VASP's single points, to correct its pressure), 6 runs (97 to 104 atoms): 8,253 to 11,257 s each on 4 vCPUs (AMD EPYC).", "r²SCAN+rVV10 relaxation in VASP, 6 runs (97 to 104 atoms): 413 to 1,963 s each on 16 vCPUs (AMD EPYC, Intel Xeon).", "r²SCAN response to a field in VASP, 4 runs (97 to 104 atoms): 1,319 to 2,262 s each on 16 vCPUs (AMD EPYC, Intel Xeon).", "r²SCAN+rVV10 force constants in VASP, 4 runs (97 to 104 atoms): 699 to 1,674 s each on 16 vCPUs (AMD EPYC, Intel Xeon).", "r²SCAN+rVV10 elastic constants in VASP, with no result: 1,406 s on 16 vCPUs (AMD EPYC).", "HSE06 levels in VASP, 4 runs (97 to 104 atoms): 255 to 430 s each on 16 vCPUs (AMD EPYC).", "r²SCAN optical spectrum in VASP, 4 runs (97 to 104 atoms): 491 to 921 s each on 16 vCPUs (AMD EPYC, Intel Xeon).", "r²SCAN+rVV10 elastic constants in VASP, 5 runs (97 to 101 atoms): 1,090 to 1,657 s each on 16 vCPUs (AMD EPYC, Intel Xeon).", "r²SCAN response to a field in VASP (again, by damped steps, as the Born charges had missed their sum rule) (101 atoms): 5,255 s on 16 vCPUs (AMD EPYC)."]}